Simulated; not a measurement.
{"material": "amorphous SiO₂/largely crystalline HfO₂ with an oxide layer of 75% P and 25% Nb", "family": "dipole layers between amorphous silica and largely crystalline hafnia", "design": {"dopant": "Nb", "codopant": "P", "share": 75}, "added_cations_1e14_per_cm2": {"Nb": 1.81, "P": 5.44}, "method": "Learned potentials made this structure. NEP89 quenched the two films, and PET-MAD relaxed them, and then, with every mass set to 25 u, melted the middle of the stack at 5000 K, held it at 3200 K for 4.5 ps, cooled it to 1400 K in 9 ps and then to 100 K, and relaxed it. r²SCAN at 500 eV (PAW, Γ point, dipole correction) then relaxed it for up to 12 steps, towards 0.12 eV/Å. Atoms tagged 0 stayed where the potentials put them, and those tagged 2 moved as one body. The undoped stacks' and crystalline oxides' values were calculated beforehand in the DFT code, with the same PAW files. A threshold shift is the vacuum step of a blank, which is the same stack with a layer of HfO₂, less this stack's. Each film's order is measured by the strongest Bragg peak of its outermost 12 cations, which is 1 in a perfect crystal. With only that many atoms, even a glass has a sizeable peak by chance. They are mostly atoms that are held during the melt, so either film can be less ordered nearer the layer. A cell counts only if a chain of bonds to oxygen joins the silica to the hafnia. By our own rule, a bond is within 1.25 times the sum of two covalent radii, or 3.1 Å for Ag, Cd, Hg, Tl, Pb, Bi and Po. This test wasn't applied to the blank's cells, or to those of the check against measurements. In trials with P alone, no chain of bonds joined the silica to the hafnia in 3 of 16 cells. The shift of such a cell is that of two separate faces with the oxide between them, and not of a bonded gate stack.", "check_against_measurements": "This method missed its check: for six elements, differences between mean shifts were 0.32 V off, where 0.25 was allowed and predicting no change gives 0.44. That supports a large change's direction, and not its size. The other quantities are unchecked. No measured shift was compared for Nb. No measured shift was compared for P.", "limits": "There is no silicon channel, gate metal or fixed charge, and the layer was put at the interface by hand. The potentials have no explicit long-range electrostatics. PET-MAD's energies favour large dipoles more than r²SCAN's do, so it probably exaggerates differences between layers. The slab's free faces can set its gap. The melt's height is fixed by an assumed volume for each oxide, which the added thickness mostly repeats.", "zero_of_the_shifts": "The blank only adds HfO₂ to HfO₂, which should shift nothing, yet its vacuum step lies 0.26 ± 0.05 V from that of the stack with no layer, for an unknown cause. So the zero of these shifts is unsure by about that much, and those from the blank were mostly more negative than the measured ones.", "threshold_shift_of_all_cells_V": {"mean": -0.595, "standard_error": 0.086, "cells": 114, "mean_from_the_stack_with_no_layer": -0.318}, "r2SCAN": {"vacuum_step_hafnia_less_silica_eV": 0.314, "slab_gap_eV": 2.588, "highest_filled_state_shares": {"Si": 0.0, "O": 0.94, "Hf": 0.06, "Nb": 0.0, "P": 0.0}, "lowest_empty_state_shares": {"Si": 0.02, "O": 0.33, "Hf": 0.0, "Nb": 0.64, "P": 0.01}, "threshold_shift_V": -2.406, "largest_force_left_eV_per_angstrom": 0.111, "dopants": {"Nb": {"effective_coordination_number": 4.0, "oxygen_bond_angstrom": 1.887, "share_of_its_oxygens_on_Si": 0.2, "share_of_its_oxygens_on_Hf": 0.3}, "P": {"effective_coordination_number": 3.92, "oxygen_bond_angstrom": 1.536, "share_of_its_oxygens_on_Si": 0.14, "share_of_its_oxygens_on_Hf": 0.45}}, "strongest_Bragg_peak_of_the_outermost": {"Hf": 1.0, "Si": 0.47}, "fewest_bonds_to_cut_to_part_the_films": 5, "Si_O_Si_bridges": 45, "oxygens_on_one_Si": 6, "O_O_bonds": 0}, "structure_from_the_learned_potentials": {"cell_angstrom": [10.5, 10.5, 30.0], "elements": "Si O Si Si Si O O O O Si O O Si O O O O O Si O O Si O O Si Si O Si O Si O O O O Si O O Si O Si O O O Si Si O Si Si Si O Si O O O Si O O O O O O O O Si O O O O O Si O O O Hf Hf Hf Hf Hf Hf O Hf O Hf O O O O O Hf Hf O O O O Hf O O O Hf O O O O O Hf O O O O Hf Hf Hf Hf O O O O O O O O Hf O Hf O O O Hf O O O O Hf O O O O Hf O Hf O O Hf O Nb O O P O O P O O O O Nb O P O P O P P O O O O O O O O O", "tags": "1111011000111011111000110010011000100100011110010011110001100100001101111212212111112121222112222111121212112122121122111121122111221122222212221111111111111111111111111111", "positions_angstrom": [[9.389, 8.772, 11.754], [8.752, 10.224, 11.721], [5.529, 8.762, 10.899], [2.278, 7.273, 9.404], [8.864, 7.868, 6.27], [10.144, 2.073, 11.732], [1.566, 5.998, 10.135], [5.533, 2.681, 6.607], [7.373, 4.471, 5.967], [2.384, 2.802, 8.823], [2.842, 9.178, 13.154], [9.267, 4.017, 10.254], [4.932, 5.688, 11.561], [10.433, 10.126, 8.498], [4.43, 9.607, 10.036], [8.73, 1.276, 9.666], [9.231, 7.98, 10.354], [3.159, 1.574, 9.586], [8.0, 7.532, 9.343], [9.747, 3.645, 5.318], [7.304, 3.575, 8.412], [9.928, 2.061, 5.699], [5.052, 7.347, 11.585], [0.39, 9.048, 12.215], [4.35, 5.27, 8.727], [6.373, 3.944, 7.118], [2.353, 8.339, 10.641], [0.784, 9.171, 7.486], [3.167, 4.187, 8.608], [1.856, 5.575, 11.696], [0.855, 4.354, 11.983], [6.188, 0.344, 5.589], [8.029, 0.079, 7.434], [1.421, 7.861, 8.172], [0.107, 3.402, 10.914], [2.064, 2.247, 7.36], [4.922, 0.519, 7.941], [6.058, 1.031, 11.874], [10.311, 8.581, 6.349], [8.949, 4.845, 6.1], [3.718, 6.763, 8.807], [1.578, 6.836, 12.677], [5.885, 4.873, 12.576], [8.487, 4.568, 8.96], [4.472, 0.637, 9.468], [1.906, 10.106, 6.803], [2.13, 1.106, 6.226], [8.846, 1.25, 11.268], [5.07, 1.144, 6.441], [5.334, 5.141, 7.459], [3.116, 9.478, 14.726], [6.02, 9.897, 12.007], [5.557, 1.405, 10.394], [7.821, 5.945, 9.493], [7.746, 10.481, 5.828], [3.649, 1.097, 5.643], [9.071, 6.394, 5.595], [5.22, 5.103, 10.08], [5.373, 1.857, 13.083], [9.815, 1.931, 7.328], [0.899, 1.515, 5.228], [5.447, 3.58, 15.126], [9.45, 4.824, 7.657], [9.256, 0.728, 8.266], [8.181, 7.773, 7.755], [7.981, 8.925, 5.388], [3.414, 5.237, 11.911], [7.503, 1.853, 11.964], [8.751, 1.072, 5.111], [1.839, 8.359, 12.179], [6.732, 8.368, 9.89], [1.066, 3.039, 9.687], [0.318, 2.758, 17.86], [7.031, 9.161, 24.46], [7.235, 5.886, 17.068], [8.781, 6.577, 23.361], [5.278, 1.325, 23.358], [3.626, 5.262, 20.762], [5.279, 6.575, 23.362], [8.771, 6.303, 21.263], [6.975, 5.366, 20.669], [5.256, 1.131, 21.33], [9.252, 2.36, 19.426], [0.507, 6.16, 18.963], [1.778, 10.456, 24.829], [0.414, 3.291, 20.312], [0.034, 5.168, 22.882], [1.774, 5.958, 21.284], [0.03, 9.164, 24.461], [1.779, 6.575, 23.365], [0.026, 10.418, 22.876], [1.939, 8.916, 20.614], [1.776, 0.991, 21.253], [3.528, 10.413, 22.874], [0.03, 3.912, 24.462], [7.031, 2.438, 23.07], [1.777, 2.762, 24.886], [5.234, 6.427, 21.244], [1.355, 3.589, 16.372], [1.918, 7.882, 17.708], [8.515, 1.355, 21.052], [8.781, 8.013, 24.888], [2.834, 2.57, 17.476], [5.279, 10.454, 24.831], [7.18, 10.186, 20.679], [0.031, 7.694, 23.07], [3.082, 3.415, 20.042], [5.489, 3.968, 20.811], [8.778, 10.454, 24.835], [3.639, 9.988, 20.834], [8.781, 1.326, 23.36], [3.53, 9.162, 24.459], [1.75, 1.929, 19.25], [1.779, 8.015, 24.889], [0.042, 0.699, 19.373], [8.876, 9.173, 20.9], [7.032, 10.412, 22.875], [3.529, 7.688, 23.073], [8.354, 4.4, 16.389], [8.53, 4.156, 19.973], [8.413, 7.236, 17.953], [4.844, 2.376, 19.837], [0.029, 2.446, 23.068], [4.117, 2.148, 16.003], [6.436, 5.605, 18.752], [7.03, 7.688, 23.071], [8.776, 5.204, 24.832], [0.248, 9.925, 20.878], [8.004, 9.87, 18.531], [6.318, 8.56, 16.675], [5.28, 2.762, 24.885], [3.526, 5.161, 22.879], [10.415, 5.19, 20.732], [3.542, 0.836, 19.357], [7.027, 5.162, 22.877], [3.529, 2.439, 23.071], [5.278, 5.203, 24.835], [3.528, 3.91, 24.462], [8.781, 2.763, 24.888], [1.777, 1.327, 23.357], [10.26, 3.58, 15.027], [5.28, 8.013, 24.885], [7.03, 3.91, 24.46], [1.779, 5.205, 24.841], [6.45, 3.394, 13.681], [1.892, 10.408, 17.594], [8.4, 9.483, 15.042], [6.589, 1.717, 17.696], [3.628, 0.402, 15.121], [5.559, 2.908, 17.856], [5.604, 7.844, 15.542], [2.709, 3.106, 15.03], [7.932, 2.452, 14.79], [10.317, 9.052, 17.042], [3.082, 6.106, 18.919], [8.38, 8.875, 17.152], [8.144, 4.592, 13.882], [1.789, 6.358, 18.173], [1.736, 9.016, 15.5], [1.336, 9.184, 17.012], [6.424, 8.125, 14.193], [8.756, 3.744, 15.04], [8.033, 8.168, 14.381], [8.354, 7.064, 15.36], [8.569, 7.949, 12.949], [5.435, 9.177, 20.556], [6.358, 1.048, 19.097], [6.038, 0.984, 16.494], [5.617, 6.357, 15.84], [1.718, 5.52, 16.885], [4.187, 8.306, 15.237], [8.057, 2.112, 17.709]]}, "structure_after_r2SCAN": {"cell_angstrom": [10.5, 10.5, 30.0], "elements": "Si O Si Si Si O O O O Si O O Si O O O O O Si O O Si O O Si Si O Si O Si O O O O Si O O Si O Si O O O Si Si O Si Si Si O Si O O O Si O O O O O O O O Si O O O O O Si O O O Hf Hf Hf Hf Hf Hf O Hf O Hf O O O O O Hf Hf O O O O Hf O O O Hf O O O O O Hf O O O O Hf Hf Hf Hf O O O O O O O O Hf O Hf O O O Hf O O O O Hf O O O O Hf O Hf O O Hf O Nb O O P O O P O O O O Nb O P O P O P P O O O O O O O O O", "tags": "1111011000111011111000110010011000100100011110010011110001100100001101111212212111112121222112222111121212112122121122111121122111221122222212221111111111111111111111111111", "positions_angstrom": [[9.376, 8.75, 11.729], [8.745, 10.204, 11.696], [5.512, 8.744, 10.884], [2.273, 7.258, 9.399], [8.864, 7.868, 6.27], [10.136, 2.05, 11.716], [1.552, 5.983, 10.115], [5.533, 2.681, 6.607], [7.373, 4.471, 5.967], [2.384, 2.802, 8.823], [2.842, 9.159, 13.1], [9.274, 4.011, 10.244], [4.926, 5.671, 11.555], [10.433, 10.126, 8.498], [4.417, 9.595, 10.016], [8.724, 1.277, 9.658], [9.238, 7.986, 10.309], [3.154, 1.566, 9.575], [7.993, 7.526, 9.34], [9.747, 3.645, 5.318], [7.304, 3.575, 8.412], [9.928, 2.061, 5.699], [5.027, 7.33, 11.554], [0.373, 9.023, 12.195], [4.35, 5.27, 8.727], [6.373, 3.944, 7.118], [2.339, 8.326, 10.623], [0.784, 9.171, 7.486], [3.167, 4.187, 8.608], [1.847, 5.558, 11.679], [0.855, 4.332, 11.968], [6.188, 0.344, 5.589], [8.029, 0.079, 7.434], [1.421, 7.861, 8.172], [0.104, 3.38, 10.911], [2.064, 2.247, 7.36], [4.922, 0.519, 7.941], [6.045, 1.006, 11.867], [10.311, 8.581, 6.349], [8.949, 4.845, 6.1], [3.718, 6.763, 8.807], [1.566, 6.816, 12.653], [5.88, 4.879, 12.569], [8.487, 4.566, 8.963], [4.466, 0.628, 9.467], [1.906, 10.106, 6.803], [2.13, 1.106, 6.226], [8.834, 1.231, 11.265], [5.07, 1.144, 6.441], [5.334, 5.141, 7.459], [3.09, 9.412, 14.686], [6.008, 9.873, 11.986], [5.553, 1.39, 10.384], [7.815, 5.94, 9.486], [7.746, 10.481, 5.828], [3.649, 1.097, 5.643], [9.071, 6.394, 5.595], [5.221, 5.088, 10.07], [5.332, 1.818, 13.056], [9.815, 1.931, 7.328], [0.899, 1.515, 5.228], [5.382, 3.556, 15.096], [9.45, 4.824, 7.657], [9.256, 0.728, 8.266], [8.181, 7.773, 7.755], [7.981, 8.925, 5.388], [3.402, 5.214, 11.873], [7.488, 1.826, 11.948], [8.751, 1.072, 5.111], [1.823, 8.341, 12.162], [6.718, 8.352, 9.874], [1.058, 3.019, 9.677], [0.244, 2.718, 17.796], [6.928, 9.1, 24.396], [7.191, 5.827, 17.014], [8.678, 6.516, 23.297], [5.175, 1.264, 23.294], [3.528, 5.198, 20.703], [5.176, 6.513, 23.298], [8.679, 6.25, 21.193], [6.886, 5.321, 20.614], [5.152, 1.072, 21.263], [9.16, 2.309, 19.374], [0.415, 6.072, 18.869], [1.675, 10.395, 24.765], [0.307, 3.235, 20.253], [-0.069, 5.107, 22.817], [1.672, 5.903, 21.21], [-0.073, 9.102, 24.396], [1.676, 6.514, 23.301], [-0.077, 10.356, 22.812], [1.822, 8.874, 20.541], [1.682, 0.936, 21.184], [3.424, 10.352, 22.81], [-0.073, 3.85, 24.398], [6.928, 2.377, 23.006], [1.674, 2.701, 24.822], [5.131, 6.366, 21.17], [1.301, 3.505, 16.312], [1.836, 7.793, 17.628], [8.425, 1.3, 20.988], [8.678, 7.951, 24.823], [2.756, 2.506, 17.42], [5.176, 10.392, 24.767], [7.072, 10.128, 20.636], [-0.072, 7.633, 23.006], [2.996, 3.354, 19.988], [5.409, 3.916, 20.716], [8.674, 10.393, 24.771], [3.533, 9.936, 20.769], [8.678, 1.265, 23.296], [3.427, 9.1, 24.395], [1.66, 1.883, 19.208], [1.676, 7.954, 24.825], [-0.045, 0.651, 19.301], [8.768, 9.122, 20.832], [6.928, 10.35, 22.811], [3.426, 7.626, 23.009], [8.339, 4.346, 16.339], [8.426, 4.104, 19.902], [8.379, 7.178, 17.862], [4.755, 2.314, 19.778], [-0.074, 2.384, 23.003], [4.057, 2.088, 15.981], [6.369, 5.574, 18.673], [6.928, 7.627, 23.007], [8.674, 5.142, 24.768], [0.136, 9.881, 20.814], [7.944, 9.825, 18.436], [6.282, 8.444, 16.592], [5.177, 2.7, 24.82], [3.423, 5.1, 22.815], [10.319, 5.138, 20.67], [3.447, 0.784, 19.294], [6.924, 5.101, 22.812], [3.426, 2.377, 23.007], [5.174, 5.142, 24.77], [3.425, 3.849, 24.398], [8.678, 2.701, 24.824], [1.674, 1.266, 23.292], [10.208, 3.448, 14.955], [5.177, 7.952, 24.821], [6.927, 3.848, 24.396], [1.676, 5.144, 24.777], [6.394, 3.363, 13.668], [1.844, 10.323, 17.502], [8.332, 9.407, 14.944], [6.507, 1.645, 17.636], [3.596, 0.331, 15.087], [5.456, 2.826, 17.769], [5.565, 7.739, 15.454], [2.669, 3.021, 14.965], [7.848, 2.398, 14.768], [10.265, 8.986, 16.93], [2.988, 6.002, 18.833], [8.33, 8.821, 17.075], [8.125, 4.512, 13.833], [1.7, 6.271, 18.087], [1.703, 8.918, 15.417], [1.284, 9.1, 16.927], [6.386, 8.019, 14.106], [8.716, 3.666, 15.001], [7.989, 8.082, 14.302], [8.335, 6.969, 15.25], [8.528, 7.892, 12.86], [5.332, 9.13, 20.473], [6.278, 0.99, 19.037], [5.977, 0.896, 16.435], [5.571, 6.255, 15.746], [1.632, 5.446, 16.789], [4.161, 8.225, 15.149], [7.962, 2.067, 17.642]]}, "notes_on_the_results": {"note": "This is one small cell. Its step scatters from cell to cell by 0.6 to 1.2 V, depending on the layer, so only the mean of many is a prediction. A state's shares are as the DFT code divides it among the atoms, and another division would give other shares. In 30 of the 114 cells in the mean, cutting 3 bonds or fewer would part the two films. The other 84 have a mean shift of −0.62 ± 0.10 V."}, "run_times": ["melt and quench of 2 cells with the learned potential PET-MAD, 64 runs (172 atoms): 2,128 to 6,033 s each on 4 vCPUs (AMD EPYC, Intel Xeon).", "r²SCAN relaxation, 127 runs (172 atoms): 105 to 955 s each on 16 vCPUs (AMD EPYC, Intel Xeon).", "HSE06 single point, 3 runs (172 atoms): 422 to 523 s each on 16 vCPUs (AMD EPYC, Intel Xeon)."]}